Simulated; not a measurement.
{"material": "amorphous SiO₂/largely crystalline HfO₂ with an oxide layer of 75% Th and 25% Ge", "family": "dipole layers between amorphous silica and largely crystalline hafnia", "design": {"dopant": "Ge", "codopant": "Th", "share": 75}, "added_cations_1e14_per_cm2": {"Ge": 1.81, "Th": 5.44}, "method": "Learned potentials made this structure. NEP89 quenched the two films, and PET-MAD relaxed them, and then, with every mass set to 25 u, melted the middle of the stack at 5000 K, held it at 3200 K for 4.5 ps, cooled it to 1400 K in 9 ps and then to 100 K, and relaxed it. r²SCAN at 500 eV (PAW, Γ point, dipole correction) then relaxed it for up to 12 steps, towards 0.12 eV/Å. Atoms tagged 0 stayed where the potentials put them, and those tagged 2 moved as one body. The undoped stacks' and crystalline oxides' values were calculated beforehand in the DFT code, with the same PAW files. A threshold shift is the vacuum step of a blank, which is the same stack with a layer of HfO₂, less this stack's.", "check_against_measurements": "This method missed its check: for six elements, differences between mean shifts were 0.32 V off, where 0.25 was allowed and predicting no change gives 0.44. That supports a large change's direction, and not its size. The other quantities are unchecked. No measured shift was compared for Ge. No measured shift was compared for Th.", "limits": "There is no silicon channel, gate metal or fixed charge, and the layer was put at the interface by hand. The potentials have no explicit long-range electrostatics. PET-MAD's energies favour large dipoles more than r²SCAN's do, so it probably exaggerates differences between layers. The slab's free faces can set its gap. The melt's height is fixed by an assumed volume for each oxide, which the added thickness mostly repeats.", "note": "This is one small glass. Its step scatters from glass to glass by 0.6 to 1.2 V, depending on the layer, so only the mean of many is a prediction. A state's shares are as the DFT code divides it among the atoms, and another division would give other shares.", "zero_of_the_shifts": "The blank only adds HfO₂ to HfO₂, which should shift nothing, yet its vacuum step lies 0.26 ± 0.05 V from that of the stack with no layer, for an unknown cause. So the zero of these shifts is unsure by about that much, and those from the blank were mostly more negative than the measured ones.", "threshold_shift_of_all_cells_V": {"mean": -0.305, "standard_error": 0.062, "cells": 126, "mean_from_the_stack_with_no_layer": -0.036}, "r2SCAN": {"vacuum_step_hafnia_less_silica_eV": -1.014, "slab_gap_eV": 3.908, "highest_filled_state_shares": {"Si": 0.01, "O": 0.94, "Hf": 0.04, "Th": 0.01, "Ge": 0.0}, "lowest_empty_state_shares": {"Si": 0.03, "O": 0.51, "Hf": 0.3, "Th": 0.13, "Ge": 0.04}, "threshold_shift_V": -0.602, "largest_force_left_eV_per_angstrom": 0.101, "dopants": {"Ge": {"effective_coordination_number": 3.99, "oxygen_bond_angstrom": 1.755, "share_of_its_oxygens_on_Si": 0.12, "share_of_its_oxygens_on_Hf": 0.88}, "Th": {"effective_coordination_number": 5.79, "oxygen_bond_angstrom": 2.355, "share_of_its_oxygens_on_Si": 0.27, "share_of_its_oxygens_on_Hf": 0.77}}, "Si_O_Si_bridges": 41, "oxygens_on_one_Si": 14, "O_O_bonds": 0}, "structure_from_the_learned_potentials": {"cell_angstrom": [10.5, 10.5, 30.0], "elements": "Si O Si O O O O O O Si O O O O Si Si O Si O Si O O O O Si O Si Si O O Si O O Si Si Si O O O Si O Si O O O Si Si Si Si O O O O O O O O O O O Si Si O O Si O O Si O O O O Hf O O O O O O O O O O O Hf Hf Hf O Hf O O O O O Hf Hf O O Hf O Hf O O O Hf O O O O Hf Hf O O Hf O O O O Hf Hf O O Hf Hf O O Hf O O Hf O O O Hf Hf O O O Hf O Hf O Hf O O O Th O O O O O Th O O O O O O O Ge O Th Th O Ge Th Th", "tags": "111010101100101011100001100001100000100110101101111001101110001000011100111121222112111212221112212122221211222122212111211211122111122112212222111111111111111111111111", "positions_angstrom": [[0.455, 10.042, 16.1], [0.027, 1.042, 10.513], [1.229, 8.148, 13.004], [9.895, 1.526, 6.364], [5.828, 2.099, 12.803], [2.95, 8.216, 5.641], [1.538, 7.048, 14.194], [3.954, 6.67, 9.066], [9.132, 3.254, 11.078], [9.838, 1.931, 11.679], [7.539, 0.433, 5.595], [5.524, 9.154, 5.566], [1.508, 7.335, 11.642], [8.316, 4.594, 8.007], [6.182, 9.73, 10.967], [4.426, 3.384, 8.889], [3.284, 5.596, 15.535], [7.003, 5.242, 8.808], [1.889, 2.807, 10.552], [0.412, 2.685, 6.906], [1.203, 8.597, 7.553], [1.874, 0.763, 8.531], [1.94, 2.366, 6.49], [6.414, 6.746, 8.397], [8.618, 4.762, 11.428], [10.326, 4.081, 6.342], [7.068, 9.426, 6.037], [8.041, 10.284, 8.636], [0.317, 2.795, 8.535], [5.105, 0.442, 10.899], [2.098, 2.856, 12.173], [9.375, 7.399, 7.587], [2.1, 6.208, 7.136], [9.219, 7.242, 5.969], [4.06, 9.236, 6.296], [2.875, 1.327, 7.341], [0.574, 2.459, 12.711], [3.12, 4.274, 8.561], [8.546, 5.795, 5.644], [5.978, 2.228, 14.445], [1.994, 10.468, 16.033], [1.636, 7.568, 6.363], [5.526, 8.481, 10.174], [5.764, 4.244, 8.536], [7.46, 5.216, 10.381], [4.738, 1.828, 11.64], [8.265, 1.59, 6.472], [5.123, 7.75, 8.791], [0.493, 6.699, 10.586], [4.642, 2.961, 10.464], [7.562, 10.143, 10.159], [0.289, 7.352, 5.436], [3.415, 0.221, 6.297], [9.876, 5.783, 11.283], [2.432, 9.176, 13.176], [9.588, 9.929, 8.3], [4.795, 1.428, 15.206], [3.286, 1.788, 12.406], [6.575, 9.426, 12.501], [7.849, 1.303, 8.051], [10.303, 8.498, 8.35], [2.657, 5.803, 8.61], [1.384, 5.835, 9.583], [7.112, 9.356, 7.669], [8.732, 4.411, 6.463], [4.313, 8.902, 7.847], [8.168, 8.371, 5.435], [1.08, 1.807, 9.531], [10.11, 8.325, 13.286], [10.341, 7.991, 9.867], [4.19, 2.051, 7.987], [7.878, 3.098, 5.97], [6.89, 5.562, 14.475], [10.235, 10.334, 17.552], [1.852, 2.905, 15.367], [5.49, 6.589, 13.554], [0.763, 4.28, 24.564], [4.443, 0.574, 20.867], [4.265, 4.28, 24.564], [0.764, 9.529, 24.565], [9.516, 1.871, 22.555], [7.688, 9.901, 16.091], [9.294, 1.17, 19.279], [7.764, 9.528, 24.564], [8.187, 0.896, 17.465], [5.97, 2.097, 20.33], [5.926, 6.395, 20.248], [4.266, 9.529, 24.564], [2.555, 4.346, 20.407], [6.015, 9.846, 22.745], [6.013, 1.873, 22.555], [9.516, 9.846, 22.744], [8.642, 5.05, 15.706], [4.625, 7.134, 18.55], [2.644, 1.197, 20.214], [2.514, 8.378, 24.135], [4.261, 7.089, 24.502], [9.129, 2.647, 16.912], [9.516, 3.129, 24.137], [6.043, 3.803, 14.769], [4.265, 5.714, 23.034], [7.767, 4.28, 24.565], [7.767, 7.087, 24.505], [4.266, 1.839, 24.511], [9.602, 2.651, 20.52], [2.514, 4.598, 22.746], [2.784, 1.406, 18.309], [10.069, 0.506, 15.091], [9.516, 4.593, 22.742], [6.015, 3.129, 24.138], [9.516, 8.378, 24.136], [6.745, 2.028, 18.348], [0.765, 7.087, 24.508], [4.266, 0.467, 23.039], [2.509, 7.124, 22.551], [4.107, 5.852, 20.955], [0.766, 1.838, 24.51], [0.697, 0.57, 20.939], [4.324, 5.224, 17.42], [10.005, 6.858, 14.923], [2.517, 1.876, 22.556], [6.108, 5.884, 16.441], [9.552, 6.506, 20.109], [2.515, 3.131, 24.139], [7.357, 0.504, 20.937], [0.963, 5.807, 20.898], [0.076, 9.819, 19.464], [6.016, 4.596, 22.746], [6.016, 7.122, 22.553], [3.176, 1.702, 16.385], [7.756, 5.961, 20.95], [7.644, 3.135, 20.622], [8.162, 6.663, 18.456], [7.766, 0.464, 23.037], [0.764, 5.716, 23.035], [4.941, 8.629, 15.91], [9.546, 4.516, 19.424], [7.765, 1.837, 24.507], [0.766, 0.466, 23.038], [7.284, 9.858, 18.48], [7.767, 5.713, 23.035], [9.518, 7.122, 22.553], [6.015, 8.379, 24.134], [2.516, 9.85, 22.747], [5.825, 4.827, 18.922], [0.418, 4.938, 14.827], [6.682, 8.073, 17.095], [8.209, 4.792, 13.008], [0.055, 8.44, 15.945], [8.024, 7.451, 14.858], [4.084, 3.373, 17.073], [0.478, 7.76, 19.204], [3.876, 7.781, 14.305], [2.471, 4.243, 12.959], [8.902, 1.153, 12.682], [6.078, 8.363, 20.181], [7.482, 1.68, 14.862], [8.986, 8.729, 20.285], [2.655, 5.389, 18.714], [4.048, 3.023, 20.325], [2.14, 4.541, 14.703], [2.164, 9.648, 19.599], [9.592, 2.927, 14.81], [2.646, 7.534, 19.89], [1.202, 2.95, 20.294], [7.387, 9.458, 20.172], [7.818, 4.402, 17.896], [8.252, 9.853, 13.934]]}, "structure_after_r2SCAN": {"cell_angstrom": [10.5, 10.5, 30.0], "elements": "Si O Si O O O O O O Si O O O O Si Si O Si O Si O O O O Si O Si Si O O Si O O Si Si Si O O O Si O Si O O O Si Si Si Si O O O O O O O O O O O Si Si O O Si O O Si O O O O Hf O O O O O O O O O O O Hf Hf Hf O Hf O O O O O Hf Hf O O Hf O Hf O O O Hf O O O O Hf Hf O O Hf O O O O Hf Hf O O Hf Hf O O Hf O O Hf O O O Hf Hf O O O Hf O Hf O Hf O O O Th O O O O O Th O O O O O O O Ge O Th Th O Ge Th Th", "tags": "111010101100101011100001100001100000100110101101111001101110001000011100111121222112111212221112212122221211222122212111211211122111122112212222111111111111111111111111", "positions_angstrom": [[0.447, 9.908, 16.073], [-0.011, 1.042, 10.491], [1.149, 8.078, 12.99], [9.895, 1.526, 6.364], [5.844, 2.022, 12.768], [2.95, 8.216, 5.641], [1.453, 6.896, 14.1], [3.954, 6.67, 9.066], [9.105, 3.251, 11.112], [9.818, 1.916, 11.681], [7.539, 0.433, 5.595], [5.524, 9.154, 5.566], [1.511, 7.363, 11.596], [8.316, 4.594, 8.007], [6.174, 9.71, 10.95], [4.426, 3.384, 8.889], [3.198, 5.533, 15.578], [7.0, 5.245, 8.796], [1.892, 2.777, 10.548], [0.412, 2.685, 6.906], [1.203, 8.597, 7.553], [1.874, 0.763, 8.531], [1.94, 2.366, 6.49], [6.409, 6.74, 8.358], [8.608, 4.777, 11.418], [10.326, 4.081, 6.342], [7.068, 9.426, 6.037], [8.041, 10.284, 8.636], [0.317, 2.795, 8.535], [5.084, 0.407, 10.857], [2.105, 2.808, 12.168], [9.375, 7.399, 7.587], [2.1, 6.208, 7.136], [9.219, 7.242, 5.969], [4.06, 9.236, 6.296], [2.875, 1.327, 7.341], [0.578, 2.417, 12.693], [3.12, 4.274, 8.561], [8.546, 5.795, 5.644], [5.966, 2.163, 14.412], [1.986, 10.335, 16.025], [1.636, 7.568, 6.363], [5.543, 8.453, 10.155], [5.764, 4.244, 8.536], [7.461, 5.237, 10.364], [4.739, 1.791, 11.613], [8.265, 1.59, 6.472], [5.124, 7.739, 8.777], [0.488, 6.697, 10.567], [4.647, 2.946, 10.459], [7.559, 10.14, 10.156], [0.289, 7.352, 5.436], [3.415, 0.221, 6.297], [9.892, 5.761, 11.268], [2.278, 9.158, 13.286], [9.588, 9.929, 8.3], [4.791, 1.329, 15.149], [3.291, 1.733, 12.385], [6.556, 9.389, 12.474], [7.849, 1.303, 8.051], [10.303, 8.498, 8.35], [2.657, 5.803, 8.61], [1.378, 5.834, 9.568], [7.112, 9.356, 7.669], [8.732, 4.411, 6.463], [4.313, 8.902, 7.847], [8.168, 8.371, 5.435], [1.068, 1.797, 9.53], [10.027, 8.218, 13.233], [10.314, 7.984, 9.862], [4.19, 2.051, 7.987], [7.878, 3.098, 5.97], [6.811, 5.536, 14.464], [10.213, 10.179, 17.516], [1.859, 2.804, 15.342], [5.392, 6.613, 13.645], [0.783, 4.236, 24.528], [4.468, 0.519, 20.828], [4.285, 4.237, 24.528], [0.784, 9.486, 24.529], [9.536, 1.827, 22.519], [7.617, 9.796, 16.059], [9.314, 1.08, 19.221], [7.785, 9.484, 24.528], [8.173, 0.798, 17.403], [5.985, 2.045, 20.281], [5.952, 6.296, 20.218], [4.286, 9.485, 24.528], [2.561, 4.265, 20.409], [6.036, 9.802, 22.709], [6.033, 1.829, 22.519], [9.536, 9.802, 22.708], [8.584, 4.936, 15.674], [4.637, 7.029, 18.537], [2.656, 1.122, 20.161], [2.534, 8.335, 24.099], [4.282, 7.045, 24.466], [9.126, 2.556, 16.892], [9.536, 3.085, 24.101], [5.989, 3.746, 14.696], [4.285, 5.67, 22.998], [7.787, 4.236, 24.529], [7.787, 7.043, 24.469], [4.286, 1.795, 24.476], [9.645, 2.536, 20.474], [2.535, 4.554, 22.71], [2.818, 1.295, 18.262], [10.039, 0.373, 15.082], [9.536, 4.549, 22.706], [6.035, 3.085, 24.102], [9.536, 8.334, 24.1], [6.746, 1.936, 18.298], [0.785, 7.043, 24.473], [4.286, 0.423, 23.003], [2.529, 7.081, 22.515], [4.123, 5.794, 20.926], [0.786, 1.794, 24.474], [0.668, 0.549, 20.906], [4.303, 5.102, 17.414], [9.938, 6.727, 14.885], [2.537, 1.832, 22.521], [6.07, 5.798, 16.444], [9.568, 6.414, 20.054], [2.535, 3.087, 24.103], [7.374, 0.439, 20.905], [0.985, 5.742, 20.867], [0.062, 9.748, 19.444], [6.036, 4.552, 22.711], [6.036, 7.078, 22.517], [3.178, 1.596, 16.337], [7.78, 5.889, 20.922], [7.689, 3.046, 20.545], [8.127, 6.563, 18.43], [7.786, 0.42, 23.001], [0.785, 5.672, 22.999], [4.816, 8.602, 16.032], [9.582, 4.437, 19.374], [7.785, 1.793, 24.471], [0.787, 0.422, 23.002], [7.349, 9.77, 18.468], [7.787, 5.669, 22.999], [9.538, 7.078, 22.517], [6.035, 8.335, 24.099], [2.536, 9.806, 22.712], [5.82, 4.694, 18.922], [0.38, 4.82, 14.833], [6.589, 8.006, 17.136], [8.162, 4.86, 12.978], [0.064, 8.304, 15.887], [7.987, 7.359, 14.838], [4.084, 3.267, 17.006], [0.483, 7.681, 19.168], [3.741, 7.761, 14.421], [2.478, 4.182, 12.97], [8.904, 1.148, 12.715], [6.102, 8.271, 20.1], [7.458, 1.621, 14.877], [8.992, 8.648, 20.283], [2.662, 5.291, 18.705], [4.05, 2.948, 20.283], [2.105, 4.454, 14.704], [2.144, 9.583, 19.601], [9.556, 2.83, 14.788], [2.651, 7.457, 19.827], [1.231, 2.869, 20.216], [7.401, 9.384, 20.164], [7.828, 4.302, 17.887], [8.227, 9.758, 13.923]]}, "run_times": ["melt and quench of 2 cells with the learned potential PET-MAD, 64 runs (168 atoms): 3,576 to 6,918 s each on 4 vCPUs (AMD EPYC, Intel Xeon).", "r²SCAN relaxation, 127 runs (168 atoms): 183 to 1,219 s each on 16 vCPUs (AMD EPYC, Intel Xeon).", "HSE06 single point, 4 runs (168 atoms): 518 to 1,259 s each on 16 vCPUs (AMD EPYC, Intel Xeon)."]}